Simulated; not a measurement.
{"formula": "K2PdF4", "space_group": "C2/m", "property": "electric field gradients and quadrupole couplings", "method": {"name": "r²SCAN", "program": "dft", "known_error": "In our tests on 74 crystals, 83 quadrupole couplings of various elements lay typically 10% from the measured ones, and within 25% four times in five, though small ones can be far off."}, "notes": ["The gradients are for atoms at rest. Vzz is the tensor's principal value of largest size. A coupling is the size of eQVzz/h, for the isotope's tabulated quadrupole moment Q (Stone, IAEA, INDC(NDS)-0833, 2021).", "The remaining notes are on the crystal's structure and ground state.", "In our tests on compounds of Rh, Ir, Pd, Pt or Au with oxygen or a halogen, the gap in r²SCAN was typically 30 to 50% narrower than HSE06's, which may itself be too wide."], "caution": "Some of these results are doubtful; see the notes after them.", "structure": {"cell": {"a": 9.47, "b": 5.909, "c": 4.292, "beta": 91.38}, "sites": [["K", "4i", 0.3484, 0, 0.2787], ["Pd", "2a", 0, 0, 0], ["F", "8j", 0.1078, 0.2394, 0.2209]], "relaxed_in": "r²SCAN", "starting_structure": "a calculated one from the Materials Project"}, "values": {"sites": {"K": {"Vzz_1e21_V_per_m2": -0.63, "asymmetry": 0.87, "Vzz_axis": "along c", "isotope": "39K", "quadrupole_coupling_size_MHz": 0.915, "highest_NQR_line_MHz": 0.512}, "Pd": {"Vzz_1e21_V_per_m2": null}, "F": {"Vzz_1e21_V_per_m2": 14.5, "asymmetry": 0.06}}}, "ground_state": {"method": "r²SCAN", "program": "dft", "energy_above_hull_meV_per_atom": 0, "magnetic_order": "none"}, "notes_on_the_results": {"notes": ["In 10²¹ V/m², Vzz comes out as −24.1 (asymmetry 0.04) at Pd. That isn't given as a value, since it's what is left of large parts that cancel, on which our codes have disagreed.", "Where the asymmetry is near 1, Vzz's sign and axis say little."]}, "run_times": {"this_property": ["r²SCAN single point with electric field gradients (7 atoms, 320 k-points): 12 s on 4 vCPUs (AMD EPYC)."]}}